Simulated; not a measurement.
{"property": "binding of a point defect to a dislocation", "host": "Ge", "host_structure": "diamond-cubic", "dislocation": "perfect screw dislocation", "burgers_vector": "1/2⟨110⟩, 4.02 Å long", "line": "⟨110⟩", "form": "glide set, reconstructed with a double period, which in r²SCAN lies 0.06 eV/Å above the lowest form found", "defect": "N in place of Ge", "series": ["Substitutes for Ge, and its vacancy, at the perfect screw dislocation (glide set) in Ge, by defect", "N in place of Ge at the dislocations of Ge, by dislocation", "Substitutional N at the perfect screw dislocation (glide set) in diamond-cubic elements, by host"], "definition": "The defect's energy in the perfect crystal less that at its best place found at the core, each over the same cell without it, so that a positive value means attraction. The defect is defined by the atoms added and removed, and may take any shape. The main value has the Fermi level 48% of the way up each method's own gap, which is about as near to the middle as the clean cores stay neutral in HSE06, and on each side the charge that HSE06 makes stable there, among those found. The cores' own bands keep their filling.", "cell": "A periodic cell of 576 atoms, 16.1 Å long along the line, has two straight dislocations of opposite sign. Each lies 20 Å from the nearest other, and the cell was strained to cancel its mean stress, except along the line. They were begun undissociated, and the cell is too small for widely split partials. One dislocation takes the defect.", "method": "Plane-wave PAW DFT in our DFT code, at 0 K, with no vibrations or spin–orbit coupling. Every run has a cutoff of 330 eV (the middle of its fade, and below the program's default for many elements), with our DFT code's larger frozen core for Ge, and Gaussian smearing of 0.01 eV. r²SCAN relaxed the structures, at its own lattice. The values in HSE06 and a dielectric-dependent r²SCAN hybrid (5.6% exact exchange, which is 1/ε∞ in r²SCAN) are single points on those. Each supercell's energy follows our DFT code's search for lower electronic states, magnetic ones included. The reference is a perfect supercell of 576 atoms with the same length along the line. Forces are under 0.02 eV/Å, at the k-point (¼, ¼, ¼). Charged cells have Kumagai and Oba's correction, with r²SCAN's static permittivity (a mean of 17.7), and the two cells are aligned by the potential at the atoms farthest from the cores. A charge counts only where our own test finds its carriers bound to the defect, and not spread through the cell or along a core. A carrier that only a hybrid's own relaxation would trap is missed.", "search": "At the core the learned potential PET-MAD made 63 relaxations, from unlike sites and from random leaps. At each charge of the main search another learned potential relaxed 43 starts. DFT relaxed 14 structures: the lowest of those and some sites picked for their strain or bonding, and at other charges its own lowest. The perfect crystal was searched likewise, with 9 in DFT.", "known_errors": "This kind of calculation missed its small check against measurements. In Si, r²SCAN binds neutral O 44% and neutral B 90% more strongly than measured, and neutral Au 53% more weakly, though measurements average over sites. A weaker check of sites, mostly against images of nitride alloys, passed with 9 of 10: in eight cases in GaN, AlN and diamond (four from one experiment) r²SCAN puts the solute on the observed side of the core, as its size alone would, and in GaN it picks the dislocation that gathers more Al, but not the one that gathers more Mg. Binding energies in other hosts, and the charge levels, are unchecked. In 15 repeats, a cell with 1.8 times the atoms changed r²SCAN's binding by 0.025 eV (3%) on average, and by up to 0.08 eV (20%) for a charged dopant in GaAs. In 5, a longer line changed it by 0.016 eV (1%) on average. In 29 random cases, two searches from different seeds, one twice as wide and neither with exchanges of atoms, gave main values within 0.05 eV in 25. For a vacancy and an interstitial in SiC they differed by 0.6 and 0.7 eV (19 and 66%). In 6 cases the energy at some charge differed by over 0.1 eV, so the other charges and the levels are less sure. On 67 bindings in 14 semiconductors, r²SCAN in VASP differed by 0.024 eV (2%) on average, and at most by 0.18 eV (43%), for Cu in InP. That leaves out five in which VASP ended in another spin state, and those in which it gave no value. In 58 tests of r²SCAN, PBEsol and RPBE on small cells, these settings gave forces within 0.5% of those at 600 eV with the default cores.", "doubts": ["Some of these results are doubtful; see the notes after them."], "charge": {"at_the_core": -1, "in_the_perfect_crystal": -1}, "binding_energy_eV": {"r²SCAN": 1.61, "HSE06": 1.67, "dielectric-dependent r²SCAN hybrid": 1.65}, "agreement": "All find attraction. They span 0.06 eV, or 4% of their mean size.", "by_charge": {"+1": {"r²SCAN at the core": "leaves holes in a band", "r²SCAN in the perfect crystal": "4 Ge at 2.13–2.14 Å, 0.0 μB"}, "0": {"r²SCAN at the core": "3 Ge at 1.91–1.95 Å, 1.0 μB, and metastable, as freeing carriers to a band gains 0.09 eV", "r²SCAN in the perfect crystal": "4 Ge at 2.12–2.15 Å, 1.0 μB"}, "−1": {"r²SCAN at the core": "3 Ge at 1.90–1.95 Å, 0.0 μB", "r²SCAN in the perfect crystal": "3 Ge at 1.94 Å, 0.0 μB", "binding_eV": {"r²SCAN": 1.61, "HSE06": 1.67}}, "−3": {"r²SCAN at the core": "not calculated", "r²SCAN in the perfect crystal": "leaves electrons in a band"}}, "charge_levels": {"about": "Transitions between the charges that count, in eV above the perfect crystal's valence edge, so with no shallow, hydrogen-like ones. HSE06 has only the charges that r²SCAN makes stable in or near its gap, at the core or in the crystal. The core's are given only within the window in which the clean core stays neutral, as judged by the clean array's bands and by opening a bond to trap two carriers.", "r²SCAN": {"crystal's_gap": 0.34, "in_the_perfect_crystal": {"+1/0": 0.11, "0/−1": 0.22}, "window": [0.05, 0.15], "at_the_core": "none found", "binding_eV_with_the_Fermi_level_at_the_window's_ends": [1.38, 1.54]}, "HSE06": {"crystal's_gap": 0.77, "in_the_perfect_crystal": {"+1/0": 0.34, "0/−1": 0.36}, "window": [0.17, 0.42], "at_the_core": "none found", "binding_eV_with_the_Fermi_level_at_the_window's_ends": [1.3, 1.67]}}, "structures_in_r²SCAN": {"about": "Of the main states. Atoms are given in Å from the guest, with z along the line, and at the core y normal to {111}. The crystal's nearest neighbours are 2.46 Å apart. A Löwdin charge depends on its basis, and suits only a comparison of the two places.", "clean_core": {"period_ang": 8.03, "in_8.03_ang_of_line": {"rings_of_3_4_5_or_7_atoms": {"5": 4, "7": 8}, "atoms_without_their_four_usual_neighbours": {}}, "shortest_and_longest_bonds_ang": {"Ge–Ge": [2.4, 2.64]}, "least_and_greatest_bond_angle_deg": [92, 126]}, "at_the_core": {"ang_from_the_core's_middle": 1.2, "clean_site's_Voronoi_volume_percent_over_the_crystal's": 5.3, "clean_site's_neighbours": {"Ge": 4}, "electron's_potential_energy_at_the_clean_site_over_the_far_atoms'_eV": -0.0, "nearest_atoms": "3 Ge at 1.90–1.95 Å", "ang_off_its_site": 0.9, "host_atoms_that_moved_over_0.3_bonds": 0, "Lowdin_charge_e": -0.76, "moment_added_to_the_cell_muB": 0.0, "charge_correction_eV": 0.04, "atoms": ["N 0.00 0.00 0.00", "Ge 1.48 -1.04 -0.56", "Ge 0.16 1.91 -0.18", "Ge -1.69 -0.83 0.50", "Ge -3.07 -0.16 -1.52", "Ge 0.17 -0.33 3.47", "Ge -0.94 2.99 1.85", "Ge 3.72 -0.30 0.49", "Ge -0.92 3.00 -2.14", "Ge 1.75 -1.20 -3.18", "Ge 1.55 -3.51 -0.18", "Ge 2.50 2.84 -0.75", "Ge -1.76 -3.34 1.16", "Ge -3.11 -0.20 2.50", "Ge -2.00 -0.98 -3.57", "Ge 0.22 2.11 3.79", "Ge -3.26 2.27 -1.87"]}, "in_the_perfect_crystal": {"nearest_atoms": "3 Ge at 1.94 Å", "ang_off_its_site": 0.91, "host_atoms_that_moved_over_0.3_bonds": 0, "Lowdin_charge_e": -0.76, "moment_added_to_the_cell_muB": 0.0, "charge_correction_eV": 0.04, "atoms": ["N 0.00 0.00 0.00", "Ge -1.61 -0.92 0.56", "Ge 0.33 1.83 0.56", "Ge 1.30 -0.92 -1.11", "Ge 1.48 -1.05 2.53", "Ge 0.40 -0.28 -3.30", "Ge -0.76 2.97 -1.33", "Ge -3.05 -0.28 -1.33", "Ge -0.69 2.81 2.66", "Ge -2.88 -0.29 2.66", "Ge -1.76 -3.45 0.73", "Ge 2.67 2.81 0.73", "Ge 1.53 -3.45 -1.15", "Ge 3.76 -0.29 -1.15", "Ge -3.07 2.17 -1.33", "Ge 0.40 2.17 -3.33", "Ge -1.91 -1.10 -3.33"]}}, "notes_on_the_results": {"doubts": ["In r²SCAN the clean cell would itself take up charge at that Fermi level, so the neutral line isn't the true reference there.", "Our DFT code warned of gap_may_close in HSE06 and the dielectric-dependent r²SCAN hybrid."]}, "run_times": ["r²SCAN relaxation of the host alone in the dipole's cell, with a search for lower electronic states, in our DFT code (576 atoms): 391 s on 32 vCPUs (AMD EPYC).", "a search of a defect's sites and shapes, with the learned potential PET-MAD, 2 runs (576 atoms): 235 s each on 16 vCPUs (AMD EPYC, Intel Xeon).", "r²SCAN relaxation of the defect in the dipole's cell, with a search for lower electronic states, in our DFT code, 14 runs (576 atoms): 30 to 46 s each on one H100.", "relaxations with a learned potential, and not DFT, 8 runs (576 atoms): 5 to 17 s each on one shared H100.", "r²SCAN relaxation of the host after the guest has left, in the dipole's cell, with a search for lower electronic states, in our DFT code, 2 runs (576 atoms): 31 to 34 s each on one H100.", "HSE06 single point of the defect in the dipole's cell, with a search for lower electronic states, in our DFT code, 2 runs (576 atoms): 54 to 56 s each on one H100.", "HSE06 single point of the host alone in the dipole's cell, with a search for lower electronic states, in our DFT code (576 atoms): 47 s on one H200.", "r²SCAN relaxation of carriers that the clean core traps, in the dipole's cell, with a search for lower electronic states, in our DFT code, 2 runs (576 atoms): 489 to 642 s each on 32 vCPUs (AMD EPYC).", "dielectric-dependent r²SCAN hybrid single point of the defect in the dipole's cell, with a search for lower electronic states, in our DFT code (576 atoms): 69 s on one H100.", "dielectric-dependent r²SCAN hybrid single point of the host alone in the dipole's cell, with a search for lower electronic states, in our DFT code (576 atoms): 63 s on one H100.", "r²SCAN relaxation of the host alone in the perfect supercell, with a search for lower electronic states, in our DFT code (576 atoms): 359 s on 32 vCPUs (AMD EPYC).", "r²SCAN relaxation of the defect in the perfect supercell, with a search for lower electronic states, in our DFT code, 9 runs (576 atoms): 29 to 76 s each on one H100.", "HSE06 single point of the defect in the perfect supercell, with a search for lower electronic states, in our DFT code, 3 runs (576 atoms): 48 to 54 s each on one H100.", "HSE06 single point of the host alone in the perfect supercell, with a search for lower electronic states, in our DFT code (576 atoms): 46 s on one H200.", "dielectric-dependent r²SCAN hybrid single point of the defect in the perfect supercell, with a search for lower electronic states, in our DFT code (576 atoms): 67 s on one H100.", "dielectric-dependent r²SCAN hybrid single point of the host alone in the perfect supercell, with a search for lower electronic states, in our DFT code (576 atoms): 62 s on one H200."]}